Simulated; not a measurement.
{"step": "Hacac* → acac* + H*", "abbreviations": {"Hacac": "acetylacetone (enol), C5H8O2", "acac": "acetylacetonate, C5H7O2"}, "face": "Rh(100)", "about": "Part of a network of reactions for the thermal atomic layer deposition of Rh on itself. The slab was cut from the crystal at rev-vdW-DF2's lattice (a = 3.811 Å), and is 7.6 Å thick, with its lowest 60% of atoms held. In rev-vdW-DF2 its surface energy is 14% above that of the lowest face that was tried, (111). In rev-vdW-DF2's tests of this slab with Cl, CO and an adatom, a finer k-mesh than the energies' moved an energy of adsorption by up to 0.01 eV (0.6%), a wider cell (where the site was the same) by 0.007 eV (0.4%), and more held layers by 0.02 eV (1.1%), where the percentages are of those energies' mean size.", "method": "Plane-wave PAW DFT in our DFT code. rev-vdW-DF2 made the structures and vibrations, from starts that learned potentials proposed, and r²SCAN+rVV10, optB88-vdW and RPBE are single points on those structures. optB88-vdW is close kin to rev-vdW-DF2, so their agreement shows little, and RPBE has no dispersion, so it binds large fragments too weakly. A star marks what is adsorbed. Each fragment is alone in its cell on a clean face, where a film that grows is crowded and rough. Energies are electronic, with no zero-point energy unless they say so. The slab is Rh80, with its lowest 48 atoms held, in a cell of 1.16 nm² by 25 Å, with a dipole correction. Its k-mesh is 2×2 shifted for structures and 3×3 for energies, which are extrapolated from a Gaussian smearing of 0.2 eV. Each energy had a search for lower electronic states. rev-vdW-DF2's also tested for a magnet, and the other methods have spin only where it found one. Wavenumbers are with the slab held still, so by the reduced mass the stretch of a bond to one of its atoms is too low, by up to about half where that atom is much the lighter. Reactants and products are each at their lowest found, and apart, from runs that aren't among those timed here. Free molecules and solids were relaxed in rev-vdW-DF2 too, in cells and meshes of their own, and each method has one cutoff for them and the slab. Atoms count as bonded within 1.22 times the sum of their covalent radii plus 0.1 Å, and hollows of different stacking aren't told apart.", "search": "The learned potential PET-MAD began 18 scans and 40 guesses with the bonds half made, and refined the lowest, which it also tried at 24 other places. Another learned potential climbed from 32 copies of the lowest tops. DFT tried 4 of the lowest paths, and a lower one may exist. Moves between sites and conformers are taken to be faster than the step. One calculator jumped between all these structures, which is the likely cause of any warning on its trajectory's energy.", "known_errors": ["Against 15 barriers of small molecules on Ru, Rh, Ir and NiAl, derived from measurements (three are those of functionals that match molecular beams, one of them RPBE), the mean absolute error was 0.41 eV (46% of the mean size) in rev-vdW-DF2, 0.50 (55%) in r²SCAN+rVV10, 0.35 (39%) in optB88-vdW and 0.16 (18%) in RPBE. On average rev-vdW-DF2 put the 7 from the gas 0.56 eV (77%) too low, the 5 splittings on the surface 0.29 eV (31%) too low and the 3 recombinations 0.28 eV (22%) too high. In rev-vdW-DF2, 29 differences between them of over 0.2 eV (0.87 on average) were 58% off, and 86% had the right sign. So rev-vdW-DF2 missed our pass mark (0.2 eV and 25%, with differences under 50% off and 85% right in sign). RPBE met it. Trends between faces are barely tested. No measured case had a halogen, a precursor or a large ligand, or was on Mo or a silicide.", "A random 162 steps were searched again on PET-MAD alone, about three times as hard and from another seed. In rev-vdW-DF2 its top was over 0.1 eV lower (about 14% of a typical barrier) in 24, and that much higher in 11. Only 10 of the lower ones were converged saddles that lead to the products, and those were at most 0.5 eV lower.", "As a test of the program alone, VASP made r²SCAN+rVV10 single points on the same structures for 1099 steps of smaller fragments without spin. Its barriers differed from our DFT code's by a mean 0.004 eV (0.6% of their mean size), and by at most 0.03."], "outcome": "The top is a saddle that was converged on DFT's forces, with a negative curvature along its mode. DFT relaxations from its two sides gave the structures before and after it. Those could stop at 0.05 eV/Å, so either may be a shelf and no true minimum.", "top_above_the_reactants_eV": {"rev-vdW-DF2": 0.92, "r²SCAN+rVV10": 0.96, "optB88-vdW": 0.93, "RPBE": 0.91, "range": "0.05 eV, 5% of their mean size (0.04 eV without RPBE)"}, "top_above_the_free_molecule_eV": {"rev-vdW-DF2": -1.21, "r²SCAN+rVV10": -1.66, "optB88-vdW": -1.18, "RPBE": 0.66, "range": "2.32 eV, 197% of their mean size (0.48 eV without RPBE)", "signs": "differ, but only by RPBE's"}, "reaction_energy_eV": {"rev-vdW-DF2": 0.03, "r²SCAN+rVV10": -0.03, "optB88-vdW": 0.02, "RPBE": -0.01, "range": "0.06 eV, of values near zero (0.06 eV without RPBE)", "signs": "too near zero to tell"}, "rates": {"about": "By transition-state theory, at kT/h over the highest in free energy of the top and the two sides, with no tunnelling, diffusion or count of equivalent paths. Where two fragments meet, a constant is per site, and is to be multiplied by both coverages. The adsorbate's atoms vibrate harmonically on a rigid slab, with imaginary modes and those under 50 cm⁻¹ raised to that, which understates the entropy of what is loosely bound.", "°C": [200, 300, 400], "forward": {"rev-vdW-DF2_zero_point_change_to_the_top_eV": -0.19, "rev-vdW-DF2_prefactor_over_the_top_at_300_°C_per_s": "1.7e+13", "log10_rate_constant_per_s": {"rev-vdW-DF2": [5.4, 6.9, 7.9], "r²SCAN+rVV10": [4.9, 6.5, 7.6], "optB88-vdW": [5.3, 6.7, 7.8], "RPBE": [5.4, 6.9, 7.9], "range": [0.5, 0.4, 0.3], "range_without_RPBE": [0.5, 0.4, 0.3]}}, "backward": {"rev-vdW-DF2_zero_point_change_to_the_top_eV": -0.05, "rev-vdW-DF2_prefactor_over_the_top_at_300_°C_per_s": "4.7e+12", "log10_rate_constant_per_s": {"rev-vdW-DF2": [3.7, 5.3, 6.5], "r²SCAN+rVV10": [2.6, 4.4, 5.7], "optB88-vdW": [3.4, 5.1, 6.2], "RPBE": [3.4, 5.0, 6.2], "range": [1.1, 0.9, 0.8], "range_without_RPBE": [1.1, 0.9, 0.8]}}, "from_the_gas": {"about": "Of an ideal gas that is trapped at every collision, and then either leaves or takes this step, on 15 sites a nm².", "collisions_per_site_and_s_at_10_Pa": [8100.0, 7300.0, 6800.0], "log10_chance_per_collision": {"rev-vdW-DF2": [0.0, 0.0, 0.0], "r²SCAN+rVV10": [0.0, 0.0, 0.0], "optB88-vdW": [0.0, 0.0, 0.0], "RPBE": [-11.6, -10.6, -9.8], "range": [11.6, 10.6, 9.8], "range_without_RPBE": [0.0, 0.0, 0.0]}}}, "in_rev-vdW-DF2": {"apart": {"Hacac*": "C to 1 Rh (×2); O to 1 Rh (×2); C to 2 Rh", "acac*": "C to 1 Rh (×2); O to 1 Rh (×2); C to 2 Rh", "H*": "H to 2 Rh"}, "along_the_path": {"before": {"eV_against_the_top_on_the_structures_mesh": -0.56, "parting_O14–H15_Å": 0.98, "bonded": "C to 1 Rh (×2); O to 1 Rh (×2); C to 2 Rh"}, "top": {"eV_against_the_top_on_the_structures_mesh": 0.0, "parting_O14–H15_Å": 1.36, "bonded": "C to 1 Rh (×2); O to 1 Rh (×2); C to 2 Rh; H to 1 Rh"}, "after": {"eV_against_the_top_on_the_structures_mesh": -0.89, "parting_O14–H15_Å": 3.49, "bonded": "C to 1 Rh (×2); O to 1 Rh (×2); C to 2 Rh; H to 2 Rh"}}, "at_the_top": {"bonds_to_the_slab_Å": {"C5–Rh(s)": [2.19], "O6–Rh(s)": [2.0], "C7–Rh(s)": [2.32, 2.45], "C9–Rh(s)": [2.12], "O14–Rh(s)": [2.16], "H15–Rh(s)": [1.82]}, "own_bonds_Å": {"C1–C5": 1.52, "C5–O6": 1.33, "C5–C7": 1.47, "C7–C9": 1.46, "C9–C10": 1.51, "C9–O14": 1.36}, "bader_charge_e": -0.52, "bader_charges_e": {"C1": 0.02, "C5": 0.6, "O6": -0.99, "C7": -0.12, "C9": 0.51, "C10": 0.02, "O14": -0.96}, "work_function_eV": {"clean": 5.37, "with_it": 4.81}, "d_band_centre_of_the_bonded_atoms_when_clean_eV": -1.69, "largest_move_of_a_slab_atom_Å": 0.1, "wavenumbers_cm-1": "1213i 83 101 126 150 170 206 212 239 269 292 307 363 407 447 523 579 597 788 821 845 866 880 949 973 987 989 1101 1153 1232 1244 1335 1342 1369 1397 1403 1413 1415 2871 2906 2939 2962 3023 3024 3053", "structure_Å": "C1 0.00 0.00 2.97; H2 0.36 0.99 2.64; H3 0.34 -0.15 4.01; H4 -1.10 -0.01 2.96; C5 0.60 -1.09 2.10; O6 1.92 -1.04 1.99; C7 -0.13 -2.36 2.03; H8 -1.14 -2.30 2.44; C9 0.41 -3.72 2.08; C10 -0.33 -4.75 2.91; H11 -1.42 -4.58 2.89; H12 0.03 -4.70 3.95; H13 -0.12 -5.76 2.53; O14 1.76 -3.94 2.04; H15 1.99 -5.13 1.41; Rh(s) -0.25 -0.87 0.09; Rh(s) 2.47 -0.86 0.07; Rh(s) -0.28 -3.61 0.08; Rh(s) 2.50 -3.58 0.04; Rh(s) 2.44 -6.23 0.04"}}, "notes": ["No barrier was sought between the gas and its adsorbed state."], "run_times": ["a search for a fragment's poses with the learned potential PET-MAD (95 atoms): 772 s on 16 vCPUs (AMD EPYC).", "a search for a step's saddles with the learned potential PET-MAD (95 atoms): 990 s on 16 vCPUs (AMD EPYC).", "rev-vdW-DF2 search for a saddle and its ends in our DFT code, with the learned potential PET-MAD choosing the steps, 2 runs (95 atoms): 2,856 to 3,641 s each on 16 vCPUs (Intel Xeon).", "rev-vdW-DF2 relaxation of a slab in our DFT code (80 atoms): 67 s on 16 vCPUs (Intel Xeon).", "rev-vdW-DF2 single point on a slab in our DFT code, with a search for lower electronic states, 3 runs (80 to 95 atoms): 36 to 519 s each on 16 vCPUs (AMD EPYC, Intel Xeon).", "r²SCAN+rVV10 single point on a slab in our DFT code, with a search for lower electronic states, 2 runs (80 to 95 atoms): 157 to 588 s each on 16 vCPUs (AMD EPYC, Intel Xeon).", "optB88-vdW single point on a slab in our DFT code, with a search for lower electronic states, 2 runs (80 to 95 atoms): 108 to 129 s each on 16 vCPUs (AMD EPYC, Intel Xeon).", "RPBE single point on a slab in our DFT code, with a search for lower electronic states, 2 runs (80 to 95 atoms): 153 to 166 s each on 16 vCPUs (Intel Xeon).", "searches for saddles and their ends with a learned potential, and not DFT (95 atoms): 18 s on one shared H100.", "rev-vdW-DF2 force constants of an adsorbate by finite differences in our DFT code, 3 runs (95 atoms): 651 to 2,190 s each on 16 vCPUs (Intel Xeon)."]}